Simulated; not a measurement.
{"series": "Capture at the (+2/+1) level of Mo_In in bixbyite In₂O₃, alone and with a neighbouring defect", "what_changes": "the neighbour", "about": "These values are gathered from the members' own records, and the series may have further members that aren't given here. A pair of members is compared in the methods that have both. The methods disagree on it if two put it in opposite orders, each by more than any stated margin, and it's otherwise too close to tell if one is within that margin. Signs are counted likewise. A percentage is null where the mean size is within the margin. Agreement between methods doesn't show that they're right.", "quantities": [{"quantity": "the level above the valence band, in eV", "methods_and_checks": ["DFT, in supercells of 120 to 224 sites, with the screened hybrid HSE06, r²SCAN with 1/ε∞ of exact exchange (DD-r²SCAN), the middle-range hybrid HISS and plain r²SCAN. Each has its own band edges and its own curves, along the line between the two charges' minima. A small v is a vacancy. HSE06's levels passed their lab check, missing 55 measured ones, mostly in Si, Ge and GaN, by 0.13 eV on average (10% of the gap), while HISS's and r²SCAN's failed it. HSE06's differences within a host missed by 0.14 eV, nearly their own mean size, its only three in oxides were about 0.4 eV too shallow, and no gate oxide or silicon nitride was checked."], "members": [{"member": "Mo_In–O_i", "note": "It lies on site 2 of In's 2 kinds (6 O at a mean 2.19 Å in the crystal). +2 is never the stable charge. Its own record has further notes.", "HSE06": 0.86, "DD-r²SCAN": 1.3, "HISS": 1.21, "r²SCAN": 0.21}, {"member": "Mo_In–F_i", "note": "It lies on site 2 of In's 2 kinds (6 O at a mean 2.19 Å in the crystal). Its own record has further notes.", "HSE06": 1.79, "DD-r²SCAN": 2.1, "HISS": 1.98, "r²SCAN": 1.26}, {"member": "Mg_In–Mo_In", "note": "It lies on site 1 of In's 2 kinds (6 O at a mean 2.18 Å in the crystal) and site 2 of In's 2 kinds (6 O at a mean 2.19 Å in the crystal).", "HSE06": 1.97, "DD-r²SCAN": 2.29, "HISS": 2.17, "r²SCAN": 1.44}, {"member": "Al_In–Mo_In", "note": "It lies on site 1 of In's 2 kinds (6 O at a mean 2.18 Å in the crystal) and site 2 of In's 2 kinds (6 O at a mean 2.19 Å in the crystal). Its own record has further notes. It's outside the gap in r²SCAN.", "HSE06": 2.42, "DD-r²SCAN": 2.76, "HISS": 2.72, "r²SCAN": 1.79}, {"member": "Mo_In–Zn_In", "note": "It lies on site 2 of In's 2 kinds (6 O at a mean 2.19 Å in the crystal) and site 2 of In's 2 kinds (6 O at a mean 2.19 Å in the crystal).", "HSE06": 1.97, "DD-r²SCAN": 2.29, "HISS": 2.16, "r²SCAN": 1.46}, {"member": "Ga_In–Mo_In", "note": "It lies on site 1 of In's 2 kinds (6 O at a mean 2.18 Å in the crystal) and site 2 of In's 2 kinds (6 O at a mean 2.19 Å in the crystal). Its own record has further notes. It's outside the gap in r²SCAN.", "HSE06": 2.44, "DD-r²SCAN": 2.76, "HISS": 2.74, "r²SCAN": 1.81}], "agreement": {"margin": 0.03, "all methods": {"on_each_member's_sign": {"agree": 6, "disagree": 0}, "on_each_pair's_order": {"agree": 13, "disagree": 0, "too_close_to_tell": 2}}, "DD-r²SCAN against HSE06": {"on_each_member's_sign": {"agree": 6, "disagree": 0}, "on_each_pair's_order": {"agree": 13, "disagree": 0, "too_close_to_tell": 2}, "mean_difference": 0.342, "mean_absolute_difference_as_percent_of_the_mean_size": 17.9, "mean_absolute_difference_in_changes_between_members_as_percent_of_their_mean_size": 7.3}, "HISS against HSE06": {"on_each_member's_sign": {"agree": 6, "disagree": 0}, "on_each_pair's_order": {"agree": 13, "disagree": 0, "too_close_to_tell": 2}, "mean_difference": 0.255, "mean_absolute_difference_as_percent_of_the_mean_size": 13.4, "mean_absolute_difference_in_changes_between_members_as_percent_of_their_mean_size": 12.6}, "r²SCAN against HSE06": {"on_each_member's_sign": {"agree": 6, "disagree": 0}, "on_each_pair's_order": {"agree": 13, "disagree": 0, "too_close_to_tell": 2}, "mean_difference": -0.58, "mean_absolute_difference_as_percent_of_the_mean_size": 30.4, "mean_absolute_difference_in_changes_between_members_as_percent_of_their_mean_size": 11.2}}}, {"quantity": "the mean of the two charges' relaxation energies, in eV", "methods_and_checks": ["DFT, in supercells of 120 to 224 sites, with the screened hybrid HSE06, r²SCAN with 1/ε∞ of exact exchange (DD-r²SCAN), the middle-range hybrid HISS and plain r²SCAN. Each has its own band edges and its own curves, along the line between the two charges' minima. A small v is a vacancy. These missed their lab check: 20 in HSE06, mostly in GaN, were too large by 0.17 eV on average (53% of their mean), as an offset and not a factor, though changes within a host were good to 28%."], "members": [{"member": "Mo_In–O_i", "note": "It lies on site 2 of In's 2 kinds (6 O at a mean 2.19 Å in the crystal). +2 is never the stable charge. Its own record has further notes. HSE06's and r²SCAN's rest on an extended curve.", "HSE06": 1.66, "DD-r²SCAN": 1.71, "HISS": 1.84, "r²SCAN": 1.34}, {"member": "Mo_In–F_i", "note": "It lies on site 2 of In's 2 kinds (6 O at a mean 2.19 Å in the crystal). Its own record has further notes. r²SCAN's rests on an extended curve.", "HSE06": 0.96, "DD-r²SCAN": 1.01, "HISS": 1.1, "r²SCAN": 0.79}, {"member": "Mg_In–Mo_In", "note": "It lies on site 1 of In's 2 kinds (6 O at a mean 2.18 Å in the crystal) and site 2 of In's 2 kinds (6 O at a mean 2.19 Å in the crystal). r²SCAN's rests on an extended curve.", "HSE06": 0.89, "DD-r²SCAN": 0.94, "HISS": 1.02, "r²SCAN": 0.74}, {"member": "Al_In–Mo_In", "note": "It lies on site 1 of In's 2 kinds (6 O at a mean 2.18 Å in the crystal) and site 2 of In's 2 kinds (6 O at a mean 2.19 Å in the crystal). Its own record has further notes. HSE06's and DD-r²SCAN's rest on an extended curve.", "HSE06": 1.13, "DD-r²SCAN": 1.2, "HISS": 1.28}, {"member": "Mo_In–Zn_In", "note": "It lies on site 2 of In's 2 kinds (6 O at a mean 2.19 Å in the crystal) and site 2 of In's 2 kinds (6 O at a mean 2.19 Å in the crystal). r²SCAN's rests on an extended curve.", "HSE06": 1.03, "DD-r²SCAN": 1.08, "HISS": 1.17, "r²SCAN": 0.86}, {"member": "Ga_In–Mo_In", "note": "It lies on site 1 of In's 2 kinds (6 O at a mean 2.18 Å in the crystal) and site 2 of In's 2 kinds (6 O at a mean 2.19 Å in the crystal). Its own record has further notes. HSE06's, DD-r²SCAN's and r²SCAN's rest on an extended curve.", "HSE06": 1.12, "DD-r²SCAN": 1.19, "HISS": 1.27}]}, {"quantity": "the classical barrier to capturing an electron, in eV, where the level is in the gap and the curves give one under 2.5", "methods_and_checks": ["DFT, in supercells of 120 to 224 sites, with the screened hybrid HSE06, r²SCAN with 1/ε∞ of exact exchange (DD-r²SCAN), the middle-range hybrid HISS and plain r²SCAN. Each has its own band edges and its own curves, along the line between the two charges' minima. A small v is a vacancy. These missed their lab check: half of 16 in HSE06 were 0.12 to 2.3 eV where the measured activation energy is under 0.09, so a high one doesn't show that the real capture is slow."], "members": [{"member": "Mo_In–O_i", "note": "It lies on site 2 of In's 2 kinds (6 O at a mean 2.19 Å in the crystal). +2 is never the stable charge. Its own record has further notes.", "HSE06": 0.0, "DD-r²SCAN": 0.02, "HISS": 0.02, "r²SCAN": 0.0}, {"member": "Mo_In–F_i", "note": "It lies on site 2 of In's 2 kinds (6 O at a mean 2.19 Å in the crystal). Its own record has further notes. DD-r²SCAN's rests on an extended curve.", "HSE06": 0.01, "DD-r²SCAN": 0.03, "HISS": 0.04, "r²SCAN": 0.05}, {"member": "Mg_In–Mo_In", "note": "It lies on site 1 of In's 2 kinds (6 O at a mean 2.18 Å in the crystal) and site 2 of In's 2 kinds (6 O at a mean 2.19 Å in the crystal).", "HSE06": 0.02, "DD-r²SCAN": 0.02, "HISS": 0.03}, {"member": "Al_In–Mo_In", "note": "It lies on site 1 of In's 2 kinds (6 O at a mean 2.18 Å in the crystal) and site 2 of In's 2 kinds (6 O at a mean 2.19 Å in the crystal). Its own record has further notes. HSE06's and DD-r²SCAN's rest on an extended curve.", "DD-r²SCAN": 0.05, "HISS": 0.05}, {"member": "Mo_In–Zn_In", "note": "It lies on site 2 of In's 2 kinds (6 O at a mean 2.19 Å in the crystal) and site 2 of In's 2 kinds (6 O at a mean 2.19 Å in the crystal). DD-r²SCAN's, HISS's and r²SCAN's rest on an extended curve.", "HSE06": 0.05, "DD-r²SCAN": 0.0, "HISS": 0.0}, {"member": "Ga_In–Mo_In", "note": "It lies on site 1 of In's 2 kinds (6 O at a mean 2.18 Å in the crystal) and site 2 of In's 2 kinds (6 O at a mean 2.19 Å in the crystal). Its own record has further notes. HSE06's and DD-r²SCAN's rest on an extended curve.", "DD-r²SCAN": 0.04, "HISS": 0.04}]}, {"quantity": "the classical barrier to capturing a hole, in eV, where the level is in the gap and the curves give one under 2.5", "methods_and_checks": ["DFT, in supercells of 120 to 224 sites, with the screened hybrid HSE06, r²SCAN with 1/ε∞ of exact exchange (DD-r²SCAN), the middle-range hybrid HISS and plain r²SCAN. Each has its own band edges and its own curves, along the line between the two charges' minima. A small v is a vacancy. These missed their lab check: half of 16 in HSE06 were 0.12 to 2.3 eV where the measured activation energy is under 0.09, so a high one doesn't show that the real capture is slow."], "members": [{"member": "Mo_In–O_i", "note": "It lies on site 2 of In's 2 kinds (6 O at a mean 2.19 Å in the crystal). +2 is never the stable charge. Its own record has further notes. DD-r²SCAN's, HISS's and r²SCAN's rest on an extended curve.", "DD-r²SCAN": 0.04}, {"member": "Mo_In–F_i", "note": "It lies on site 2 of In's 2 kinds (6 O at a mean 2.19 Å in the crystal). Its own record has further notes."}, {"member": "Mg_In–Mo_In", "note": "It lies on site 1 of In's 2 kinds (6 O at a mean 2.18 Å in the crystal) and site 2 of In's 2 kinds (6 O at a mean 2.19 Å in the crystal)."}, {"member": "Al_In–Mo_In", "note": "It lies on site 1 of In's 2 kinds (6 O at a mean 2.18 Å in the crystal) and site 2 of In's 2 kinds (6 O at a mean 2.19 Å in the crystal). Its own record has further notes. HSE06's, DD-r²SCAN's and HISS's rest on an extended curve."}, {"member": "Mo_In–Zn_In", "note": "It lies on site 2 of In's 2 kinds (6 O at a mean 2.19 Å in the crystal) and site 2 of In's 2 kinds (6 O at a mean 2.19 Å in the crystal)."}, {"member": "Ga_In–Mo_In", "note": "It lies on site 1 of In's 2 kinds (6 O at a mean 2.18 Å in the crystal) and site 2 of In's 2 kinds (6 O at a mean 2.19 Å in the crystal). Its own record has further notes. HSE06's, DD-r²SCAN's and HISS's rest on an extended curve."}]}]}